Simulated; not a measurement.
{"formula": "La3YO6", "space_group": "R-3", "property": "point defect", "of": {"defect": "N on O's site", "site": ["O", "18f", 0.0303, 0.2121, 0.4056]}, "method": {"name": "r²SCAN supercell at one k-point, searched from several starting structures in PBEsol, relaxed in VASP, given its energies by single points in our DFT code, corrected for its size, and set against HSE06's band edges", "program": "VASP 6.6.1 for the supercells' structures, with our DFT code for their energies, our DFT code for the band edges and the permittivity, our DFT code for the search for higher spins, and pydefect 0.10.1 for the correction", "known_error": "Twenty-four acceptors' levels were 0.26 eV from measured ones on average, and mostly too deep; formation energies were 0.5 eV off for Schottky and Frenkel pairs, nearly all in halides, and a like calculation of neutral oxygen vacancies was 0.8 eV off. All those tests but the oxygen vacancies' had VASP's energies for the supercells, and not our DFT code's. For those energies the cells weren't relaxed again in our DFT code, which would usually change the energies only slightly. A capture's relaxation and emission peak are more sensitive to that."}, "notes": ["The remaining notes are on the crystal's structure and ground state.", "The gap in r²SCAN is typically 20 to 30% too narrow, by our tests."], "caution": "Some of these results are doubtful; see the notes after them.", "structure": {"cell": {"a": 10.145, "c": 11.787}, "sites": [["La", "18f", 0.0384, 0.2661, 0.2089], ["Y", "3a", 0, 0, 0], ["Y", "3b", 0, 0, 0.5], ["O", "18f", 0.0274, 0.1845, 0.8776], ["O", "18f", 0.0303, 0.2121, 0.4056]], "relaxed_in": "r²SCAN", "starting_structure": "a calculated one from the Alexandria database"}, "values": {"host_band_gap_eV": 5.38, "stable_charges": null, "transition_levels": [{"charges": "+3/+2", "above_valence_band_eV": null, "below_conduction_band_eV": null}, {"charges": "+2/0", "above_valence_band_eV": null, "below_conduction_band_eV": null}, {"charges": "0/-1", "above_valence_band_eV": 2.25, "below_conduction_band_eV": 3.13}], "formation_energy_with_fermi_level_at_valence_band_top_eV": {"+3": null, "+2": null, "+1": null, "0": 2.07, "-1": 4.32}, "formation_energy_with_fermi_level_in_mid_gap_eV": 1.63, "growth_for_these_energies": {"favours_the_defect": "most", "chemical_potentials_from_elements_at_0_K_eV": {"N": -1.03, "O": -4.53}, "in_equilibrium_with": ["N₂ gas at 1000 K and 1 bar", "solid Y₂O₃ from the Materials Project", "solid YN from the Materials Project"]}, "unpaired_electrons": {"+3": null, "+2": null, "0": 1, "-1": 0}, "capture_of_a_carrier": {"charge_before": 0, "captures": "electron", "zero_phonon_line_eV": 3.13, "relaxation_energy_eV": null, "mean_phonon_energy_meV": null, "huang_rhys_factor": null, "classical_barrier_to_nonradiative_capture_eV": null, "emission_peak_if_radiative_eV": null, "emission_width_at_300_K_eV": null}}, "ground_state": {"method": "r²SCAN", "program": "our DFT code", "energy_above_hull_meV_per_atom": 4, "magnetic_order": "none"}, "notes_on_the_results": {"notes": ["Charges from +3 to −1 were calculated, in a supercell of 60 atoms whose images lie 10.1 Å apart. There, at one mean-value k-point, away from Γ, VASP relaxed 21 defect structures with PBEsol, and then, with r²SCAN, the best at each charge that the defect held. A relaxation stops, often at its first step in the second functional, once it is predicted to gain under 4 meV more in the first or 8 meV in the second, and that gain is counted. One that runs out of steps may have up to 50 meV left. The size correction (after Kumagai and Oba) uses a static permittivity of 14.9 to 16.6 by axis. Of two sites it is on the one that is lowest at a charge of −1, by 0.09 eV in PBEsol. Its other charges were started only there, and on another site its levels may differ.", "Aligned by the mean electrostatic potential, HSE06's valence-band top lies 0.69 eV below r²SCAN's, and its conduction-band bottom 0.36 eV above r²SCAN's, whose gap is 4.34 eV with the supercell's settings. Unless it is said below, a deep level stays put while those edges move, so its depth changes by that edge's shift.", "The formation energies and levels are from single points in our DFT code with r²SCAN, at the same k-point, on the structures that VASP relaxed: the perfect cell's and the defect's at charges of +3, +2, +1, 0 and −1. The elements' energies are our DFT code's too, as the chemical potentials are. The structures, the spins, the orbitals that decide which states count and the relaxation that follows a capture are VASP's. So are r²SCAN's own gap and band edges above.", "At a charge of −1, it has 1 Y at 2.28 Å and 3 La at 2.33 to 2.44 Å, where O had 1 Y at 2.30 Å and 3 La at 2.37 to 2.52 Å. At a charge of 0, with one unpaired electron and 77% of the atoms' spin on one N, it has 1 Y at 2.40 Å and 3 La at 2.42 to 2.60 Å, where O had 1 Y at 2.30 Å and 3 La at 2.37 to 2.52 Å. At a charge of +2, with one unpaired electron and 89% of the atoms' spin on one N and one O, it has 1 O at 1.38 Å, 1 Y at 2.41 Å and 1 La at 2.57 Å, where O had 1 Y at 2.30 Å and 3 La at 2.37 to 2.52 Å (of which 2 La are now 2.63 to 2.74 Å away), and lies 0.4 Å off the site, and one O atom has moved 1.4 Å towards the defect's site. At a charge of +3, with two unpaired electrons and 88% of the atoms' spin on one N and one O, it has 1 O at 1.29 Å, 1 Y at 2.49 Å and 1 La at 2.65 Å, where O had 1 Y at 2.30 Å and 3 La at 2.37 to 2.52 Å (of which 2 La are now 2.85 Å away), and lies 0.5 Å off the site, and one O atom has moved 1.3 Å towards the defect's site.", "These energies put the crystal 4 meV per atom above its competing phases of other formulas, which is within the functional's error, so it is taken as level with them, which narrows the chemical potentials' range or fixes them.", "Where a closed shell's last filled and first empty orbitals lay close in energy and were at least partly localised, our DFT code relaxed it in r²SCAN both without spin and as a triplet. For the charge of +3, where they lay 0.32 eV apart, the triplet was then relaxed in VASP too, and there it lies 0.74 eV lower than the closed shell, and so takes its place. No state with opposed spins and no net moment was sought.", "At a charge of 0 the defect can capture an electron from the conduction-band bottom, which frees 3.13 eV. The energy that the atoms then give to phonons is too sensitive to the small forces that were left on the initial structure, so it isn't given, and nor is what follows from it. Any error in HSE06's gap passes into these energies.", "Much of the conduction-band bottom lies on La, whose 4f levels r²SCAN misplaces, so the defect's levels are less sure than usual.", "N₂ and O₂ are taken as no richer than at 1000 K and 1 bar, and all else is at 0 K. With the Fermi level near enough to the valence-band top, or less than 1.06 eV below the conduction-band bottom, its energy is below zero, so it would form until it had pushed the Fermi level back.", "No charge more positive than +3 was calculated, though it may reach one, so a level may be missing, and the formation energy too high. Each charge's spin was chosen at a k-point that splits degenerate levels, and in PBEsol unless another came close there or a triplet was run as above, so a higher one may be the true one. Only the nearest neighbours are listed, so longer bonds may be left out. HSE06 often makes so wide a gap too narrow, by a few tenths of an eV or, in the widest, by over 2 eV, so levels may lie further from one edge or both than is given, and one just inside the true gap may be missed. The edges' error also passes into the formation energies of charged states, and of those with a shallow or localised carrier.", "With two or more holes, this defect may have a lower structure than the search found, since the atoms around it can then bond or move in more ways than were tried. So the values that this is likeliest to change aren't given, and the others are for the structures that were found.", "The remaining notes are on the crystal's structure and ground state.", "Learned potentials relaxed some other structures of this formula and put them higher, and DFT didn't calculate them, so one may still be lower."]}, "run_times": {"this_property": ["Our DFT code, r²SCAN single point, 7 runs: from 11 s (20 atoms, 32 k-points) to 89 s (60 atoms, 1 k-point, spin-polarised, charged cell) on 4 vCPUs (Intel Xeon), summing to 5.5 min.", "Our DFT code, HSE06 single point with band energies (20 atoms, 3×3×3 k-mesh, bands at 1 k-point): 72 s on 16 vCPUs (AMD EPYC).", "Our DFT code, r²SCAN single point with band energies (20 atoms, 54 k-points, bands at 4 k-points): 6 s on 16 vCPUs (AMD EPYC).", "Our DFT code, r²SCAN DFPT Γ-point phonons, permittivity and Born charges with their ground state (20 atoms, 32 k-points, further k-points of its own for the field's response): 32 s on 16 vCPUs (AMD EPYC).", "pydefect, finite-size charge corrections, 27 runs: 2 to 3 s each on 4 vCPUs (AMD EPYC), summing to 62 s.", "Our DFT code, r²SCAN relaxation of a supercell's atoms, to compare its spins, 2 runs (60 atoms, 1 k-point): 81 s (3 steps) and 4.1 min (spin-polarised, 4 steps) on 4 vCPUs (Intel Xeon).", "Its runs, timed or not, include those on the perfect crystal, and any on an element, but not those behind its hull of competing phases."]}}